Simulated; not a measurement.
{"material": "amorphous Sc₀.₇Si₀.₃O₁.₆₅ on Ge", "family": "amorphous insulators on silicon, germanium and other cubic channels", "design": {"channel": "Ge", "host": "Sc", "guest": "Si", "share": 0.3, "nitrogen": 0}, "what": "one cell of amorphous Sc₀.₇Si₀.₃O₁.₆₅", "formula": "Sc28O66Si12", "method": "Quenched from the melt with the learned potential PET-MAD, which also gave the vibrations, and relaxed with its cell in r²SCAN (our DFT code). The gap with vibrations is from one snapshot, so its difference from the gap at rest is noisy. A gap is at Γ. It passes over one filled level for every 20 anions, and up to as many empty ones that are spread over fewer than ten atoms. Our DFT code is version 0.2.0, and VASP is version 6.6.1, in our patched build r10. PET-MAD gives forces in two ways, as the gradient of its energy and by a quicker direct prediction, which needn't agree with it. This cell was quenched with the gradient, and the glasses in the method's own check against measurements with the direct forces. The optical permittivity is from r²SCAN in VASP.", "check_against_measurements": {"summary": "This method failed its check, against internal photoemission from one group on 12 channels and photoemission from seven groups on silicon. Between channels, a change in the insulator's conduction edge over the channel's valence edge was 0.68 eV off (root mean square), where 0.5 was allowed and predicting no change gives 0.70. A change of insulator was 0.69 eV off for electrons, against 0.64, and 0.87 for holes, against 0.92. Without silica, both were about twice as far off as predicting no change. Against internal photoemission, the conduction edges of insulators other than silica lay 0.5 eV too low on silicon, on average, and 0.5 eV too high on germanium. Barriers for holes were 0.7 eV too high on average, and Al₂O₃'s and HfO₂'s on silicon 0.9 to 2.3 eV too high. Nine of the alloy channels weren't compared, SiGe among them. The channel's gap, which the barrier for electrons subtracts, is unchecked, as are the density, the permittivity and the bonds.", "properties": {}}, "caveats": ["By our own rule, a cell is partly crystallised if its cations' strongest Bragg peak is over half a perfect crystal's. Glassy ones have 0.15 to 0.4 of it, and some lie between.", "The hybrid's gaps of these glasses can miss those of real films by about 2 eV either way. Silica's is 9.9 eV against a measured 8.9 (Afanas'ev and Stesmans, 2000)."], "quench_ps": 14.1, "partly_crystallised": false, "density_g_cm3": 3.207, "optical_permittivity_zz": 3.426, "gap_ev": {"r2scan": 4.606, "hse06": 5.889, "dielectric_dependent_pbe0": 7.094, "dielectric_dependent_pbe0_with_vibrations": 6.688}, "cations": {"Sc": {"anions_around": 5.607, "median_bond_angstrom": 2.106}, "Si": {"anions_around": 4.083, "median_bond_angstrom": 1.634}}, "largest_force_left_ev_angstrom": 0.024, "structure_from_learned_potential": {"lattice_angstrom": [[11.074, 0.0, 0.0], [0.0, 11.074, 0.0], [0.0, 0.0, 11.074]], "sites_fractional": [["O", 0.1281, 0.6872, 0.0432], ["O", 0.9246, 0.4849, 0.7283], ["O", 0.2861, 0.4356, 0.3963], ["O", 0.6385, 0.0614, 0.8667], ["O", 0.7024, 0.5365, 0.6424], ["O", 0.1272, 0.4407, 0.1891], ["Sc", 0.6035, 0.6175, 0.8071], ["Sc", 0.1935, 0.5662, 0.3036], ["Sc", 0.0849, 0.3953, 0.7816], ["Sc", 0.5227, 0.2744, 0.2088], ["Sc", 0.654, 0.8945, 0.7392], ["Sc", 0.0225, 0.5683, 0.571], ["Sc", 0.8614, 0.5196, 0.3405], ["O", 0.4046, 0.3965, 0.1643], ["O", 0.8817, 0.7063, 0.5722], ["O", 0.0499, 0.9009, 0.8141], ["Sc", 0.2547, 0.3604, 0.0608], ["O", 0.8709, 0.4491, 0.5065], ["O", 0.205, 0.2041, 0.1555], ["Sc", 0.6448, 0.2357, 0.7762], ["O", 0.5182, 0.5263, 0.4113], ["O", 0.7863, 0.2564, 0.9039], ["Si", 0.5998, 0.6343, 0.3526], ["Sc", 0.4656, 0.5593, 0.111], ["O", 0.1256, 0.4547, 0.9522], ["O", 0.7933, 0.8911, 0.2988], ["O", 0.2102, 0.9601, 0.9908], ["O", 0.4164, 0.7324, 0.0325], ["O", 0.6571, 0.2589, 0.3411], ["Si", 0.2945, 0.177, 0.8093], ["Si", 0.1945, 0.9283, 0.8505], ["Sc", 0.069, 0.265, 0.2521], ["O", 0.1091, 0.4147, 0.5922], ["Sc", 0.7122, 0.4137, 0.9705], ["O", 0.2927, 0.2084, 0.9488], ["O", 0.8713, 0.1266, 0.3469], ["O", 0.3917, 0.4258, 0.5904], ["O", 0.281, 0.9449, 0.2209], ["Sc", 0.2977, 0.0759, 0.368], ["O", 0.3835, 0.9264, 0.4383], ["O", 0.4366, 0.167, 0.7623], ["O", 0.5065, 0.1861, 0.0415], ["Si", 0.7366, 0.6802, 0.592], ["Sc", 0.7546, 0.6597, 0.0814], ["O", 0.3473, 0.6298, 0.2335], ["Si", 0.9114, 0.9242, 0.8696], ["O", 0.7239, 0.6357, 0.4331], ["Sc", 0.819, 0.9308, 0.1163], ["O", 0.8519, 0.5238, 0.0013], ["O", 0.6384, 0.7918, 0.5703], ["Sc", 0.2371, 0.3098, 0.531], ["O", 0.6739, 0.3465, 0.124], ["O", 0.3559, 0.1521, 0.5359], ["Si", 0.4659, 0.1175, 0.6237], ["O", 0.5315, 0.7639, 0.3483], ["O", 0.7242, 0.0206, 0.485], ["O", 0.6373, 0.5902, 0.2185], ["O", 0.5155, 0.98, 0.6331], ["O", 0.4206, 0.135, 0.2608], ["O", 0.0227, 0.5933, 0.3909], ["Sc", 0.2831, 0.6944, 0.6641], ["O", 0.7332, 0.7225, 0.7427], ["O", 0.2644, 0.8054, 0.8141], ["O", 0.5606, 0.806, 0.8631], ["O", 0.6184, 0.578, 0.9841], ["O", 0.9076, 0.0476, 0.9487], ["Sc", 0.5625, 0.9088, 0.4613], ["Sc", 0.7313, 0.2093, 0.4868], ["Sc", 0.39, 0.4475, 0.7733], ["Si", 0.8167, 0.4381, 0.6407], ["O", 0.2471, 0.2952, 0.7368], ["O", 0.1591, 0.2044, 0.4003], ["Sc", 0.0185, 0.5397, 0.067], ["Si", 0.9184, 0.1987, 0.9457], ["O", 0.6534, 0.8148, 0.0844], ["Sc", 0.9778, 0.8477, 0.6255], ["O", 0.9051, 0.3651, 0.2728], ["Sc", 0.3333, 0.0848, 0.0963], ["O", 0.2205, 0.5574, 0.7619], ["O", 0.7752, 0.2993, 0.6548], ["O", 0.3632, 0.4952, 0.9594], ["Sc", 0.9729, 0.7773, 0.3205], ["Si", 0.8397, 0.9915, 0.3955], ["O", 0.2335, 0.0474, 0.7722], ["Sc", 0.1506, 0.8509, 0.1303], ["O", 0.8429, 0.9339, 0.7401], ["O", 0.442, 0.617, 0.7377], ["O", 0.9411, 0.2264, 0.0887], ["O", 0.8625, 0.8264, 0.9659], ["O", 0.7062, 0.0755, 0.1051], ["O", 0.894, 0.6524, 0.2038], ["O", 0.1546, 0.7582, 0.2972], ["Si", 0.3869, 0.5123, 0.4725], ["O", 0.5862, 0.1973, 0.5986], ["O", 0.5814, 0.3983, 0.8231], ["O", 0.3255, 0.6475, 0.4864], ["Sc", 0.3407, 0.7918, 0.3257], ["Sc", 0.2583, 0.6394, 0.9282], ["Sc", 0.7928, 0.2401, 0.2072], ["O", 0.1115, 0.7341, 0.6086], ["O", 0.4901, 0.9656, 0.0284], ["O", 0.0172, 0.2423, 0.8508], ["Si", 0.5939, 0.0757, 0.0072], ["O", 0.9551, 0.9235, 0.461], ["O", 0.9903, 0.8999, 0.1811], ["Si", 0.5278, 0.8226, 0.0048]]}, "structure_after_r2scan": {"lattice_angstrom": [[11.032, 0.092, -0.187], [0.092, 11.014, -0.109], [-0.187, -0.109, 11.306]], "sites_fractional": [["O", 0.1155, 0.6977, 0.0317], ["O", 0.9266, 0.4782, 0.731], ["O", 0.2901, 0.4226, 0.3943], ["O", 0.64, 0.0611, 0.8681], ["O", 0.7024, 0.531, 0.648], ["O", 0.1299, 0.4559, 0.1847], ["Sc", 0.596, 0.6143, 0.8194], ["Sc", 0.2008, 0.5739, 0.3163], ["Sc", 0.0833, 0.3882, 0.7764], ["Sc", 0.5268, 0.2801, 0.2065], ["Sc", 0.6438, 0.8875, 0.7534], ["Sc", 0.0309, 0.5692, 0.5823], ["Sc", 0.871, 0.5226, 0.3522], ["O", 0.406, 0.3991, 0.1505], ["O", 0.8802, 0.6993, 0.6005], ["O", 0.0484, 0.9136, 0.8029], ["Sc", 0.2526, 0.3695, 0.0527], ["O", 0.8753, 0.4528, 0.5122], ["O", 0.2073, 0.2185, 0.1407], ["Sc", 0.6492, 0.2355, 0.7721], ["O", 0.5197, 0.5204, 0.425], ["O", 0.7876, 0.2614, 0.9015], ["Si", 0.6011, 0.6238, 0.3655], ["Sc", 0.4585, 0.5646, 0.1097], ["O", 0.1192, 0.4688, 0.944], ["O", 0.7999, 0.8826, 0.2833], ["O", 0.208, 0.9668, 0.9825], ["O", 0.4345, 0.7596, 0.0883], ["O", 0.6575, 0.2627, 0.3429], ["Si", 0.2987, 0.1763, 0.8061], ["Si", 0.1943, 0.9297, 0.8454], ["Sc", 0.0796, 0.2809, 0.2433], ["O", 0.1026, 0.4015, 0.587], ["Sc", 0.7054, 0.4098, 0.9793], ["O", 0.2989, 0.215, 0.9416], ["O", 0.8576, 0.1188, 0.3569], ["O", 0.3935, 0.4108, 0.5917], ["O", 0.2792, 0.9588, 0.2034], ["Sc", 0.3034, 0.0775, 0.3543], ["O", 0.3846, 0.9225, 0.4127], ["O", 0.4392, 0.1694, 0.7583], ["O", 0.5167, 0.1992, 0.036], ["Si", 0.7345, 0.6744, 0.6093], ["Sc", 0.7444, 0.6485, 0.1064], ["O", 0.3528, 0.6195, 0.2433], ["Si", 0.9124, 0.9332, 0.8629], ["O", 0.7276, 0.6321, 0.4445], ["Sc", 0.8282, 0.9311, 0.1062], ["O", 0.8425, 0.5232, 0.0119], ["O", 0.6326, 0.7829, 0.5848], ["Sc", 0.2339, 0.302, 0.5256], ["O", 0.6828, 0.3476, 0.1325], ["O", 0.3548, 0.1434, 0.5327], ["Si", 0.4632, 0.1099, 0.6249], ["O", 0.5356, 0.7556, 0.3544], ["O", 0.7086, 0.0038, 0.4697], ["O", 0.6356, 0.58, 0.2324], ["O", 0.5022, 0.968, 0.6389], ["O", 0.4222, 0.143, 0.2495], ["O", 0.0289, 0.605, 0.4033], ["Sc", 0.2827, 0.6959, 0.6599], ["O", 0.7235, 0.7175, 0.7595], ["O", 0.2574, 0.7994, 0.8164], ["O", 0.5446, 0.7999, 0.878], ["O", 0.6087, 0.5758, 0.9956], ["O", 0.9107, 0.056, 0.9442], ["Sc", 0.5538, 0.8966, 0.4716], ["Sc", 0.7249, 0.1977, 0.4838], ["Sc", 0.3906, 0.4419, 0.7687], ["Si", 0.8191, 0.4342, 0.6394], ["O", 0.2456, 0.2916, 0.7332], ["O", 0.1627, 0.202, 0.3853], ["Sc", 0.0132, 0.5521, 0.0699], ["Si", 0.9212, 0.2056, 0.9495], ["O", 0.6719, 0.8167, 0.0797], ["Sc", 0.9714, 0.8502, 0.6251], ["O", 0.9138, 0.3646, 0.2843], ["Sc", 0.3344, 0.0939, 0.0883], ["O", 0.2034, 0.5552, 0.7407], ["O", 0.7745, 0.2955, 0.6481], ["O", 0.3549, 0.5124, 0.9531], ["Sc", 0.9859, 0.783, 0.3142], ["Si", 0.8279, 0.9793, 0.3887], ["O", 0.2421, 0.0439, 0.7697], ["Sc", 0.1455, 0.8606, 0.1169], ["O", 0.8323, 0.9351, 0.7392], ["O", 0.4377, 0.61, 0.7344], ["O", 0.9415, 0.2349, 0.091], ["O", 0.8777, 0.8353, 0.9576], ["O", 0.7166, 0.0811, 0.1025], ["O", 0.9025, 0.6494, 0.2082], ["O", 0.165, 0.7607, 0.2776], ["Si", 0.3877, 0.4988, 0.4782], ["O", 0.5887, 0.1786, 0.6009], ["O", 0.5779, 0.3981, 0.8233], ["O", 0.3146, 0.6283, 0.4944], ["Sc", 0.3625, 0.8006, 0.2749], ["Sc", 0.2201, 0.6258, 0.9081], ["Sc", 0.7997, 0.2397, 0.2168], ["O", 0.1115, 0.7439, 0.6076], ["O", 0.5012, 0.9766, 0.0329], ["O", 0.0218, 0.2459, 0.8608], ["Si", 0.6018, 0.0848, 0.006], ["O", 0.9438, 0.9124, 0.4593], ["O", 0.9951, 0.9121, 0.1817], ["Si", 0.5358, 0.8312, 0.0186]]}, "run_times": ["r²SCAN and HSE06 on the channel's crystal in our DFT code (8 atoms): 44 s on 16 vCPUs (Intel Xeon).", "melt and quench of the insulator on the channel with PET-MAD, 10 runs (239 atoms): 622 to 2,443 s each on 16 vCPUs (AMD EPYC, Intel Xeon).", "r²SCAN relaxation of the stack in our DFT code, 10 runs (239 atoms): 214 to 641 s each on 16 vCPUs (AMD EPYC, Intel Xeon).", "melt, quench and vibrations of the glass with PET-MAD, on its energy's gradient, 6 runs (106 atoms): 4,862 to 5,026 s each on 4 vCPUs (AMD EPYC).", "r²SCAN relaxation of the glass in our DFT code, 6 runs (106 atoms): 108 to 220 s each on 16 vCPUs (AMD EPYC, Intel Xeon).", "levels of the glass in our DFT code, once with HSE06 and twice with dielectric-dependent PBE0, 6 runs (106 atoms): 182 to 493 s each on 16 vCPUs (AMD EPYC, Intel Xeon)."]}